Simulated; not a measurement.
{"formula": "Y4NiTe2Se", "space_group": "P2/m", "property": "optical response and colour of a metal", "method": {"name": "r²SCAN+rVV10", "program": "dft", "known_error": "In our tests on 21 metals, its reflectance near 633 nm missed the measured one by 4 percentage points in the median, but by 19 to 28 in copper, TiN and AuAl₂, and in an earlier test by 38 in VN."}, "notes": ["The spectrum is that of independent particles, without local fields or spin–orbit coupling. The free electrons' damping isn't calculated, but taken as 0.1 eV. The transitions between bands are smeared by 0.1 eV, and their lifetimes, which would smooth peaks and dips, are left out.", "A reflectance is a flat surface's at normal incidence, and the colour is that of its mirror reflection in daylight. They and ε are means over polarisations. The film is free-standing and has that mean ε, and the sunlight is AM1.5G. The sphere is far smaller than the wavelength, and a value for a range is a mean over photon energy. The dip is the lowest clear local minimum from 390 to 750 nm, and its place is only rough.", "The lowest plasmon is taken as the first energy at which ε₁ rises through zero with an ε₂ under 2, or under 5 if that zero is sharp. The strongest peak of energy loss can lie far higher. Over 8 eV ε₁ often grazes zero, so the plasmon can be many eV wide, and another zero could have counted. Its energy hasn't been tested against measurement."], "values": {"unscreened_plasma_energy_of_free_electrons_eV": 2.36, "least_unscreened_plasma_energy_over_polarisations_eV": 1.98, "polarisation_of_plasmon_and_onset": "in the direction in which the crystal conducts best", "lowest_plasmon_eV": 15.43, "interband_onset_eV": null, "reflectance_percent": {"450 nm": 30, "550 nm": 28, "633 nm": 29, "650 nm": 28}, "permittivity_at_633_nm": {"ε1": 6.5, "ε2": 6.6}, "dip_in_reflectance": {"wavelength_nm": 690, "reflectance_percent": 26}, "interband_ε2": {"0.5 eV": 40, "0.75 eV": 25, "1 eV": 13, "1.25 eV": 8.1, "1.5 eV": 6.0, "2 eV": 7.1, "3 eV": 8.1, "5 eV": 9.6}, "colour_CIELAB": {"L*": 61, "a*": 3, "b*": -1, "C*": 3}, "sunlight_absorbed_by_an_opaque_piece_percent": 61, "daylight_through_a_10_nm_film_percent": 51, "width_of_hyperbolic_range_eV": 0.0, "absorption_of_a_small_sphere_in_water_um2_per_um3": {"400 to 700 nm": 13, "700 to 1350 nm": 13}, "mean_interband_ε2_from_800_to_2500_nm": 16}, "structure": {"cell": {"a": 7.327, "b": 4.052, "c": 7.42, "beta": 108.48}, "sites": [["Y", "2m", 0.2477, 0, 0.7788], ["Y", "2n", 0.215, 0.5, 0.2047], ["Ni", "1a", 0, 0, 0], ["Te", "1f", 0, 0.5, 0.5], ["Te", "1g", 0.5, 0, 0.5], ["Se", "1e", 0.5, 0.5, 0]], "relaxed_in": "r²SCAN+rVV10", "starting_structure": "a calculated one from the Alexandria database"}, "ground_state": {"method": "r²SCAN+rVV10", "program": "dft", "energy_above_hull_meV_per_atom": 47, "magnetic_order": "none"}, "notes_on_the_results": {"notes": ["The free electrons' plasma energy is 2.36 eV (2.6 at 46° from c, 2.5 along b and 2.0 at 28° from a). The plasmon is given for light polarised in the direction in which the crystal conducts best. That polarisation's ε₁ first rises through zero at 1.31 eV, but with an ε₂ of 5.5 that is too damped to count as a plasmon. The lowest zero that is sharp, or has little loss, is the plasmon at 15.43 eV.", "Up to 8 eV, the mean ε₂ of the transitions between bands has a local peak of 9.8 at 4.9 eV. For light polarised in the direction in which the crystal conducts best, the ε₂ of the transitions between bands is already over 1 at 0.3 eV, the lowest energy that is looked at, so no onset is given. A clear window, in which it stays under 1 just above the plasmon, is looked for only where the plasmon lies under 5 eV.", "At 633 nm, depending on the polarisation, the reflectance runs from 25 to 34%, a contrast of 9 points.", "Between 0.5 and 5 eV, a small sphere of it in water absorbs with its most prominent peak at 1.59 eV, where its cross-section for each volume is 16 μm² per μm³ and ε is −1.8 + 5.9i for the polarisation that absorbs most. By 5 eV that cross-section has risen further, to 43. The sphere's plasmon needs ε₁ near −3.5 and a small ε₂.", "From 1.11 eV to 1.71 eV, ε₁ is negative for one polarisation and positive for another, and that is the widest of several such stretches. But to count as hyperbolic it has to be larger in size than ε₂ in both, and no such range is 0.05 eV wide. Within that stretch it comes nearest at 1.39 eV, where ε is −5.4 + 8.5i along b and 4.3 + 6.5i at 13° from a."]}, "run_times": {"this_property": ["r²SCAN+rVV10 single point with independent-particle optics (8 atoms, 288 k-points, 144-point k-mesh for the optics, 139 bands, k·p interpolation between the k-points): 39 s on 16 vCPUs (AMD EPYC)."]}}